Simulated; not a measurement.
{"material": "amorphous Sb₂₇Se₇₃", "family": "infrared chalcogenide glasses", "design": {"base": "Se", "second": "Sb", "second_percent": 27, "third": null, "third_percent": 0, "fourth": null, "fourth_percent": 0}, "nominal_atomic_percent": {"Sb": 27.0, "Se": 73.0}, "method": "One cell of this glass, which learned potentials quenched from the melt and DFT then relaxed. One cell's values scatter about the glass's. The melts were cooled under a load, which was chosen to bring six trial glasses near their measured densities. So fast a quench leaves more disorder than a real glass has, and the composition may really crystallise or unmix. VASP then calculated the cells in r²SCAN+rVV10 at one k-point, without spin. A learned potential proposes how the ions follow a strain or a field, and directions in which it slides are pinned. That can leave one cell's modulus a fifth too high. The moduli are Voigt's averages, an upper bound. Neighbours are counted within 0.4 Å of the sum of their covalent radii but not across four-membered rings, and their means are over the atoms. The mean bond length averages each kind of bond's median. The formation energy is from the elements' crystals and molecules, with no correction. The electrons' responses are plain r²SCAN's. The spectrum is of independent electrons on a finer mesh, with the empty bands raised by HSE06's shift. Tauc's line is fitted where α is 100,000 to 400,000 per cm. The index is at 1550 nm, from that spectrum alone. The index leaves out the defects' absorption, below the Tauc gap or under 0.25 eV in r²SCAN. A nearly gapless cell's index can be a fifth from the others'.", "check_against_measurements": {"summary": "Against measurements on chalcogenide films and glasses, this method's mean error, and its root-mean-square error in a change, were: density 3% low and 4% (32 cases, and 1 with no value); Young's modulus 14% low and 20% (32 cases); index 7% high and 11% (18 cases); dielectric constant κ 4% high and 24% (8 cases, and 2 with no value); Tauc gap 22% low and 29% (27 cases). Over amorphous materials of all sorts, they were 1% high and 2% for 50 bond lengths, and 1% high and 13% for 53 coordination numbers. Between like materials the Tauc gap did no better than predicting no change. There were too few cases to judge dielectric constant κ. No formation energy or thermal conductivity was compared.", "properties": {"density": {"bar": "met", "least_change_taken_as_resolved": "10%"}, "Young's modulus": {"bar": "missed, with an error in a change of 20%, against a bar of 13% and 44% for predicting no change", "least_change_taken_as_resolved": "22%"}, "refractive index": {"bar": "missed, with an error in a change of 11%, against a bar of 3.5% and 22% for predicting no change", "least_change_taken_as_resolved": "13%"}, "mean bond length": {"bar": "missed, with an error in a change of 2.7% among films, against a bar of 2% and 22% for predicting no change", "least_change_taken_as_resolved": "4%"}, "mean coordination number": {"bar": "missed, with an error in a change of 13% (15% among films), against a bar of 10% and 69% for predicting no change", "least_change_taken_as_resolved": "17%"}}, "failed": {"Tauc gap, between like materials": "an error in a change of 29%, against a bar of 9% and 24% for predicting no change"}}, "atoms_in_the_cell": {"Sb": 26, "Se": 71}, "density_g_per_cm3": 4.93, "youngs_modulus_gpa": 16.407, "mean_bond_length_angstrom": 2.578, "formation_energy_ev_per_atom": -0.076, "bulk_modulus_gpa": 14.587, "shear_modulus_gpa": 6.25, "failures": [], "structure_from_the_learned_potential": {"cubic_cell_side_angstrom": 13.963, "positions_angstrom": {"Sb": [[9.696, 12.11, 9.919], [13.169, 0.362, 10.845], [11.925, 4.906, 6.118], [1.662, 11.539, 12.058], [1.46, 6.281, 4.553], [1.409, 12.371, 8.162], [12.985, 2.128, 3.129], [8.885, 9.742, 1.101], [13.799, 7.089, 13.353], [3.793, 9.493, 9.435], [13.136, 1.351, 7.031], [6.74, 13.096, 7.669], [7.248, 1.952, 2.118], [11.748, 10.444, 3.507], [2.989, 1.673, 12.684], [1.121, 13.034, 4.371], [10.89, 13.086, 0.145], [2.328, 2.513, 8.879], [10.969, 6.748, 10.764], [11.742, 6.501, 2.169], [3.9, 8.353, 13.195], [1.037, 13.74, 0.606], [4.055, 5.948, 7.842], [8.266, 3.442, 5.113], [3.201, 9.727, 5.561], [10.463, 2.976, 9.591]], "Se": [[8.923, 7.981, 7.06], [7.916, 2.302, 9.044], [4.142, 11.642, 7.946], [9.185, 2.56, 0.516], [11.004, 9.067, 6.573], [13.378, 2.867, 9.442], [1.566, 1.442, 2.558], [3.922, 12.391, 4.498], [10.644, 4.082, 3.963], [10.476, 0.728, 10.982], [4.902, 2.6, 8.145], [1.217, 5.751, 11.57], [12.412, 9.018, 8.43], [4.933, 5.613, 5.379], [2.312, 7.96, 7.324], [1.664, 4.78, 7.789], [1.844, 0.648, 6.65], [0.275, 11.709, 2.108], [4.777, 2.77, 0.411], [12.054, 9.016, 1.386], [1.505, 9.143, 13.838], [3.868, 12.708, 0.915], [9.379, 12.851, 7.123], [11.839, 4.875, 12.579], [2.128, 13.821, 10.565], [8.606, 0.304, 13.896], [12.865, 6.751, 8.876], [7.094, 2.122, 11.227], [3.118, 7.008, 10.964], [7.854, 4.189, 12.042], [10.482, 2.299, 7.094], [7.073, 4.389, 3.001], [9.459, 11.47, 12.709], [8.102, 8.807, 11.754], [12.405, 0.019, 4.592], [9.413, 5.712, 7.263], [3.793, 3.397, 10.941], [4.65, 10.451, 11.869], [4.611, 13.908, 2.87], [13.019, 11.9, 12.112], [12.221, 8.624, 11.983], [7.421, 7.508, 0.588], [0.141, 3.379, 5.113], [7.137, 12.458, 10.151], [12.682, 12.993, 8.475], [10.172, 5.819, 0.03], [9.419, 9.214, 9.891], [8.549, 1.027, 4.186], [1.156, 5.353, 2.076], [9.23, 9.202, 3.74], [6.015, 8.153, 7.796], [3.454, 6.073, 1.829], [9.635, 6.871, 3.662], [6.137, 7.673, 2.522], [5.823, 8.874, 5.589], [10.042, 12.17, 2.489], [13.147, 1.596, 13.567], [13.002, 7.118, 4.885], [1.222, 10.037, 9.99], [3.848, 3.622, 4.816], [4.336, 5.023, 13.935], [6.806, 11.182, 1.762], [0.543, 10.936, 5.967], [2.157, 8.561, 3.459], [4.99, 9.684, 2.014], [7.199, 5.495, 10.107], [0.767, 3.289, 13.106], [5.027, 13.649, 13.137], [6.286, 7.423, 11.006], [7.811, 11.114, 6.412], [5.219, 2.047, 5.858]]}}, "structure_relaxed_by_dft": {"cubic_cell_side_angstrom": 14.35, "positions_angstrom": {"Sb": [[10.125, 12.751, 10.442], [13.948, 0.425, 11.082], [12.22, 5.054, 6.31], [1.987, 11.779, 12.155], [1.433, 6.445, 4.778], [1.557, 12.665, 8.241], [13.538, 2.32, 3.501], [8.964, 9.941, 1.074], [0.09, 7.525, 13.785], [3.803, 9.685, 9.412], [13.654, 1.319, 7.346], [7.049, 13.599, 8.243], [7.218, 2.011, 2.502], [11.997, 10.663, 3.478], [3.044, 1.627, 13.078], [1.078, 13.518, 4.45], [10.846, 13.396, 0.278], [2.747, 2.788, 9.033], [11.551, 7.283, 11.038], [12.148, 6.668, 2.262], [4.125, 8.351, 13.156], [0.505, 14.017, 0.549], [4.146, 6.289, 7.837], [8.648, 3.594, 5.385], [3.064, 9.958, 5.546], [10.739, 2.757, 9.824]], "Se": [[9.223, 8.541, 7.182], [8.233, 2.246, 9.325], [4.196, 11.863, 8.03], [9.055, 2.363, 0.697], [11.269, 9.68, 6.575], [14.119, 2.757, 9.612], [1.575, 1.438, 2.872], [3.741, 12.726, 4.085], [11.0, 4.114, 4.177], [10.932, 0.73, 11.479], [5.295, 3.653, 8.47], [1.291, 5.931, 12.13], [12.673, 9.684, 8.481], [4.698, 5.799, 5.291], [2.183, 8.284, 7.336], [1.84, 5.078, 8.247], [2.045, 0.511, 6.657], [0.119, 12.083, 2.279], [4.774, 2.827, 0.403], [12.366, 9.168, 1.402], [1.876, 9.433, 14.061], [3.751, 12.788, 0.332], [9.524, 13.319, 7.393], [12.459, 4.714, 13.181], [2.238, 14.148, 10.669], [8.562, 0.168, 14.313], [13.096, 7.413, 8.899], [7.303, 2.352, 11.488], [3.014, 7.134, 11.068], [8.321, 4.359, 12.222], [10.951, 1.94, 7.394], [7.366, 4.474, 3.291], [10.135, 11.586, 12.94], [8.349, 8.96, 11.972], [12.878, 0.088, 4.695], [9.532, 6.252, 7.02], [3.633, 3.466, 11.414], [4.942, 10.422, 11.822], [4.275, 14.084, 2.343], [13.873, 12.353, 12.941], [12.912, 9.031, 12.317], [7.67, 7.709, 0.481], [0.095, 3.497, 5.711], [7.536, 12.9, 10.692], [13.168, 13.341, 9.059], [10.727, 5.648, 0.168], [9.961, 9.248, 10.301], [8.613, 1.125, 4.527], [1.294, 5.301, 2.328], [9.495, 9.294, 3.664], [6.204, 8.615, 7.627], [3.561, 6.122, 1.918], [9.915, 6.984, 3.617], [6.3, 7.77, 2.41], [5.609, 8.957, 5.404], [10.192, 12.402, 2.614], [12.749, 1.326, 0.376], [13.266, 7.167, 5.105], [1.244, 10.36, 10.104], [3.966, 3.557, 5.135], [4.328, 5.096, 14.342], [6.908, 11.299, 1.955], [0.368, 11.465, 6.025], [1.999, 8.652, 3.54], [5.137, 9.736, 1.85], [8.064, 5.75, 10.312], [13.957, 3.485, 0.141], [4.959, 14.119, 13.202], [6.716, 7.563, 10.905], [7.994, 11.488, 7.071], [5.647, 2.536, 6.412]]}}, "run_times": ["melt and quench on a learned NEP in LAMMPS, and an anneal on PET-MAD-S 1.6, 6 runs (97 to 103 atoms): 683 to 880 s each on 4 vCPUs (Intel Xeon).", "r²SCAN+rVV10 relaxation in VASP, 6 runs (97 to 103 atoms): 766 to 1,634 s each on 16 vCPUs (AMD EPYC, Intel Xeon).", "a step, with no result, 4 runs: 73 to 148 s each on 16 vCPUs (AMD EPYC, Intel Xeon).", "r²SCAN+rVV10 elastic constants in VASP, 6 runs (97 to 103 atoms): 777 to 1,485 s each on 16 vCPUs (AMD EPYC, Intel Xeon).", "HSE06 levels in VASP, 4 runs (97 to 103 atoms): 166 to 313 s each on 16 vCPUs (AMD EPYC, Intel Xeon).", "r²SCAN optical spectrum in VASP, 4 runs (97 to 103 atoms): 617 to 1,154 s each on 16 vCPUs (AMD EPYC, Intel Xeon)."]}